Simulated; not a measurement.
{"formula": "Bi3(TeO6)(BO3)", "space_group": "P6_3", "property": "relaxed structure and ground state", "method": {"name": "revPBE+D3", "program": "dft", "in_general": "The crystal is relaxed with density functional theory in a plane-wave PAW code, using revPBE+D3, with spin. That is revPBE, a GGA functional, with the D3(BJ) correction for dispersion forces. DFT starts from a learned potential's guess (PET-MAD or PET-OMat) where that lies near the starting structure, and from the starting structure too where the guess goes far. A few collinear magnetic orders are tried wherever a moment survives, and the relaxation keeps the starting symmetry unless such an order lowers it. All this is at 0 K, for perfectly ordered crystals, without zero-point energy, spin–orbit coupling or a Hubbard U.", "caveats": ["Spin–orbit coupling, which is left out, may narrow this gap. In our tests on 266 insulators with bismuth, pooled over methods from PBE and r²SCAN to hybrids and G₀W₀, it took 0.45 eV off the gap in the median, and up to 1.7."]}, "values": {"volume_Å3_per_atom": 14.06, "density_g_per_cm3": 7.67, "formation_energy_eV_per_atom": -1.425, "band_gap_eV": 2.71, "least_direct_gap_eV": 2.9, "magnetic_order": "none"}, "structure": {"cell": {"a": 8.858, "c": 5.795}, "sites": [["Bi", "6c", 0.053, 0.3479, 0], ["B", "2a", 0, 0, 0.1868], ["Te", "2b", "1/3", "2/3", 0.5317], ["O", "6c", 0.0752, 0.1796, 0.6796], ["O", "6c", 0.1254, 0.5874, 0.7283], ["O", "6c", 0.2137, 0.7533, 0.338]], "relaxed_in": "revPBE+D3", "starting_structure": "a measured one from the Crystallography Open Database", "before_relaxation": {"space_group": "P6_3", "cell": {"a": 8.751, "c": 5.898}, "sites": [["Bi", "6c", 0.0479, 0.3462, 0], ["B", "2a", 0, 0, 0.1819], ["Te", "2b", "1/3", "2/3", 0.5256], ["O", "6c", 0.0804, 0.1813, 0.6736], ["O", "6c", 0.126, 0.5853, 0.7111], ["O", "6c", 0.2135, 0.7536, 0.339]]}}, "measured": ["Measured at an unlisted temperature: a = 8.751 Å and c = 5.898 Å (Xia et al., Journal of the American Chemical Society, 2016; COD 4125285). The relaxed volume is 0.7% larger. In the measured cell, the relaxed fractional coordinates put every atom within 0.08 Å of its measured place."], "notes_on_the_results": {"notes": ["Relaxed Bi₃(TeO₆)(BO₃): space group P6_3, 28 atoms in the primitive cell, 14.06 Å³ per atom, 7.67 g/cm³", "Neighbours: Bi has 6 O at 2.27 to 2.46 Å. B has 3 O at 1.38 Å. Te has 6 O (3 at 1.95 and 3 at 1.97 Å) [TeO₆ octahedron, angles 83 to 98°]. O1 has 1 B at 1.38 Å and 2 Bi at 2.34 and 2.45 Å. O2 has 1 Te at 1.97 Å and 2 Bi at 2.34 and 2.46 Å. O3 has 1 Te at 1.95 Å and 2 Bi at 2.27 and 2.46 Å.", "Formation energy: −1.425 eV per atom, from rhombohedral Bi (space group R-3m), α-rhombohedral B (space group R-3m), trigonal Te (space group P3_121) and O₂ molecules.", "Magnetism: no moments survive from a start with parallel spins.", "Band gap (revPBE+D3): 2.71 eV, indirect, from a point near k = (0, 0, 0.15) to a point near k = (0, 0, 0.38). At their nearest, the two edges' k-points lie 0.25 Å⁻¹ apart. The least direct gap is 2.90 eV, at a point near k = (0, 0, 0.29). Spin–orbit coupling, which is left out, may narrow this gap. In our tests on 266 insulators with bismuth, pooled over methods from PBE and r²SCAN to hybrids and G₀W₀, it took 0.45 eV off the gap in the median, and up to 1.7. Here k is in the reciprocal axes of the conventional cell."]}, "run_times": {"this_calculation": ["revPBE+D3 single point, 2 runs (28 atoms): 25 s (36 k-points, spin-polarised) and 37 s (175 k-points) on 4 vCPUs (Intel Xeon).", "revPBE+D3 relaxation (28 atoms, 36 k-points, 7 steps): 22 s on 4 vCPUs (AMD EPYC).", "revPBE+D3 single point with band energies (28 atoms, 36 k-points, bands at 54 k-points): 47 s on 16 vCPUs (Intel Xeon).", "revPBE+D3 single point with band energies (28 atoms, 36 k-points, bands at 18 k-points): 57 s on 4 vCPUs (Intel Xeon).", "s-dftd3, D3 dispersion energies at several volumes (28 atoms): 1 s on 4 vCPUs (AMD EPYC).", "Together these used 22 vCPU-minutes."]}}